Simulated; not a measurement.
{"formula": "TaNbB2", "space_group": "Amm2", "property": "relaxed structure and formation energy", "method": {"name": "r²SCAN", "program": "dft", "known_error": "On alloys and other crystals with few anions or none in our tests, it missed measured formation enthalpies by 0.05 eV per atom and volumes by 1.5% on average. Its competing phases and elements may have used one too. Put on one zero, their energies agreed within 0.13 meV per atom in nine of ten, but about one magnetic run in fifty ended in another state."}, "notes": ["A learned potential took the relaxation's first steps, and DFT finished it. No distortion of lower symmetry was looked for, except any that an order of spins or orbitals brings, so the crystal may be unstable against one.", "The values with spin–orbit coupling rest on a further run, with no atom moved. All the others leave it out.", "The hull is built from a list of measured and predicted phases of these elements, in the same method. Most of those were relaxed by a learned potential and then loosely by DFT, which in a few left the potential's cell as it was.", "In our tests the cohesive energies of 22 transition metals missed by 0.4 eV per atom on average, and a compound carries its elements' errors in proportion.", "The states at the Fermi level are averaged over about 0.1 eV.", "A label such as B1 counts that element's sites, in the structure's order.", "The formation energy is relative to bcc Ta, bcc Nb and α-rhombohedral B.", "Our list of phases has no other structure of this formula, so none was compared."], "values": {"formation_energy_eV_per_atom": -0.87, "energy_above_hull_meV_per_atom": 0, "cohesive_energy_eV_per_atom": 7.56, "band_gap_eV": 0.0, "states_at_fermi_level_per_eV_per_atom": 0.22, "unenhanced_sommerfeld_coefficient_mJ_per_K2_per_mol_of_atoms": 0.52, "density_g_per_cm3": 10.84, "volume_Å3_per_atom": 11.32, "magnetic_order": "none", "formation_energy_with_spin_orbit_eV_per_atom": -0.871, "band_gap_with_spin_orbit_eV": 0.0, "states_at_fermi_level_with_spin_orbit_per_eV_per_atom": 0.21, "dimensions_of_bonding": 3, "is_polar": true, "nearest_neighbours_Å": {"B–B": 1.89, "Nb–B": 2.4, "Ta–B": 2.4}, "neighbours": {"Ta": "7 B (4 at 2.40, 2 at 2.42 and 1 at 2.58 Å), 6 Nb (4 at 2.92 and 2 at 2.99 Å) and 4 Ta (2 at 3.16 and 2 at 3.29 Å)", "Nb": "7 B (4 at 2.40, 2 at 2.43 and 1 at 2.57 Å), 6 Ta (4 at 2.92 and 2 at 2.99 Å) and 4 Nb (2 at 3.16 and 2 at 3.29 Å)", "B1": "2 B at 1.89 Å (114° apart), 4 Nb at 2.40 Å and 3 Ta (2 at 2.42 and 1 at 2.58 Å)", "B2": "2 B at 1.89 Å (114° apart), 4 Ta at 2.40 Å and 3 Nb (2 at 2.43 and 1 at 2.57 Å)"}, "lowest_mixture_of_other_formulas": [{"formula": "TaNb3B4", "space_group": "Pmm2", "share_of_atoms": 0.667, "formation_energy_eV_per_atom": -0.86, "structure_is_from": "our own calculations"}, {"formula": "TaB", "space_group": "Cmcm", "share_of_atoms": 0.333, "formation_energy_eV_per_atom": -0.884, "structure_is_from": "the Materials Project"}], "energy_above_that_mixture_meV_per_atom": -1}, "structure": {"cell": {"a": 3.161, "b": 3.288, "c": 8.713}, "sites": [["Ta", "2a", 0, 0, 0], ["Nb", "2b", 0.5, 0, 0.2907], ["B", "2a", 0, 0, 0.7041], ["B", "2b", 0.5, 0, 0.5857]], "relaxed_in": "r²SCAN", "before_relaxation": {"source": "a calculated one from the Alexandria database", "space_group": "Amm2", "cell": {"a": 3.174, "b": 3.306, "c": 8.753}, "sites": [["Ta", "2a", 0, 0, 0], ["Nb", "2b", 0.5, 0, 0.2902], ["B", "2a", 0, 0, 0.7029], ["B", "2b", 0.5, 0, 0.5859]]}}, "notes_on_the_results": {"notes": ["The relaxed crystal is itself among the listed phases, one from OQMD.", "No lower state came from starting with parallel spins."]}, "run_times": {"relaxation_and_ground_state": ["The learned potential PET-MAD, first guess at the structure, which DFT may not use (4 atoms): 12 s on 4 vCPUs (Intel Xeon).", "r²SCAN single point, 4 runs (4 atoms): from 6 s (200 k-points, spin-polarised) to 10 s (672 k-points, spin-polarised, light settings) on 4 vCPUs (AMD EPYC), summing to 32 s.", "r²SCAN relaxation (4 atoms, 864 k-points, 6 steps): 14 s on 4 vCPUs (AMD EPYC).", "r²SCAN relaxation (4 atoms, 4,480 k-points, 5 steps): 17 s on 16 vCPUs (AMD EPYC).", "r²SCAN single point with band energies (4 atoms, 972 k-points, bands at 704 k-points): 19 s on 4 vCPUs (AMD EPYC).", "r²SCAN single point with density of states (4 atoms, 4,000 k-points): 9 s on 16 vCPUs (AMD EPYC).", "r²SCAN+SOC single point with density of states (4 atoms, 4,000 k-points): 38 s on 16 vCPUs (AMD EPYC).", "Together these used 22 vCPU-minutes."]}}